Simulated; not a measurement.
{"material": "amorphous SiO₂/largely crystalline HfO₂ with an oxide layer of 50% B and 50% Sc, at 10.9×10¹⁴ cations/cm²", "family": "thinner and thicker dipole layers between amorphous silica and largely crystalline hafnia", "design": {"dopant": "Sc", "codopant": "B", "share": 50, "cations": 12}, "added_cations_1e14_per_cm2": {"B": 5.44, "Sc": 5.44}, "method": "Learned potentials made this structure. NEP89 quenched the two films, and PET-MAD relaxed them, and then, with every mass set to 25 u, melted the middle of the stack at 5000 K, held it at 3200 K for 4.5 ps, cooled it to 1400 K in 9 ps and then to 100 K, and relaxed it. r²SCAN at 500 eV (PAW, Γ point, dipole correction) then relaxed it for up to 12 steps, towards 0.12 eV/Å. Atoms tagged 0 stayed where the potentials put them, and those tagged 2 moved as one body. The undoped stacks' and crystalline oxides' values were calculated beforehand in the DFT code, with the same PAW files. A threshold shift is the vacuum step of a blank, which is the same stack with a layer of HfO₂, less this stack's. The blank's layer has as many cations as this one. What HSE06 adds to the blank is taken from a blank with eight. No cell was tested for whether bonds still join the silica to the hafnia.", "check_against_measurements": "At this dose the method failed its check. With La, Al and Y, mean shifts from the blank were 0.37 V off, where predicting no shift gives 0.29, though the three came out in the measured order. From the stack with no layer, which wasn't the check's zero, they were 0.20 V off. The measured values were interpolated or scaled from other doses, and the other elements and quantities are unchecked at this one. No measured shift was compared for B. Measured with Sc alone, in other stacks: −0.05 V for a whole film of its oxide, with fixed charge taken out (Adachi et al., ECS Transactions 11(4), 157, 2007).", "limits": "There is no silicon channel, gate metal or fixed charge, and the layer was put at the interface by hand. The potentials have no explicit long-range electrostatics. PET-MAD's energies favour large dipoles more than r²SCAN's do, so it probably exaggerates differences between layers. The slab's free faces can set its gap. The melt's height is fixed by an assumed volume for each oxide, which the added thickness mostly repeats.", "note": "This is one small glass. Its step scatters from glass to glass by 0.6 to 1.2 V, depending on the layer, so only the mean of many is a prediction. A state's shares are as the DFT code divides it among the atoms, and another division would give other shares.", "zero_of_the_shifts": "The blank only adds HfO₂ to HfO₂, which should shift nothing, yet its vacuum step lies 0.41 ± 0.05 V from that of the stack with no layer, for an unknown cause. So the zero of these shifts is unsure by about that much, and those from the blank were mostly more negative than the measured ones. This layer's mean shift is negative from the blank and positive from the stack with no layer, so the calculation doesn't show which way it moves a threshold.", "threshold_shift_of_all_cells_V": {"mean": -0.246, "standard_error": 0.081, "cells": 127, "mean_from_the_stack_with_no_layer": 0.161}, "r2SCAN": {"vacuum_step_hafnia_less_silica_eV": -2.694, "slab_gap_eV": 3.74, "highest_filled_state_shares": {"O": 0.95, "Si": 0.01, "Hf": 0.02, "B": 0.01, "Sc": 0.02}, "lowest_empty_state_shares": {"O": 0.39, "Si": 0.0, "Hf": 0.61, "B": 0.0, "Sc": 0.0}, "threshold_shift_V": 0.89, "largest_force_left_eV_per_angstrom": 0.343, "dopants": {"B": {"effective_coordination_number": 2.96, "oxygen_bond_angstrom": 1.371, "share_of_its_oxygens_on_Si": 0.44, "share_of_its_oxygens_on_Hf": 0.31}, "Sc": {"effective_coordination_number": 4.55, "oxygen_bond_angstrom": 2.057, "share_of_its_oxygens_on_Si": 0.25, "share_of_its_oxygens_on_Hf": 0.79}}, "Si_O_Si_bridges": 41, "oxygens_on_one_Si": 14, "O_O_bonds": 0}, "structure_from_the_learned_potentials": {"cell_angstrom": [10.5, 10.5, 30.0], "elements": "O O Si O O O O O O Si Si O Si Si Si O O O Si O O O Si O O O Si Si O O Si O O O Si O Si O O Si O O O O O Si O Si O Si Si O O Si Si Si O O O O O Si O O O O Si Si O O O O Hf Hf O Hf O O Hf O Hf O O Hf Hf O Hf O Hf O O O O O O Hf O O O O O Hf O Hf O O Hf Hf O O Hf O O O O O O O O O Hf O O O O Hf O O Hf Hf Hf O O Hf O Hf Hf O O O O O Hf O B O Sc O O O Sc Sc O O O O O O Sc O B O O Sc O B O O B O B B O Sc", "tags": "100001000111110101000100000111101001000111011101100111001001000100101010111212121111222121222211111122111121212122212122121122121111222222221122111111111111111111111111111111", "positions_angstrom": [[5.085, 4.506, 10.303], [2.27, 1.735, 8.555], [4.449, 5.534, 6.357], [8.019, 7.15, 5.365], [8.524, 3.012, 6.589], [0.335, 4.546, 10.686], [5.318, 6.712, 5.616], [0.569, 9.319, 8.805], [6.514, 10.289, 7.855], [3.096, 0.807, 9.664], [0.108, 7.706, 12.122], [5.764, 8.507, 9.799], [1.175, 1.588, 11.972], [1.278, 9.653, 13.762], [6.81, 8.898, 8.672], [8.624, 0.74, 15.574], [5.598, 1.404, 5.992], [8.327, 9.042, 9.274], [6.651, 0.181, 6.257], [6.735, 7.722, 7.562], [9.37, 0.597, 8.008], [6.998, 1.023, 10.669], [8.494, 4.187, 7.702], [1.124, 5.967, 8.48], [9.398, 8.479, 7.056], [2.342, 7.92, 7.334], [1.857, 1.486, 6.967], [9.794, 3.365, 10.348], [4.625, 1.17, 10.022], [10.157, 6.72, 13.308], [7.685, 0.595, 14.275], [7.057, 4.287, 8.402], [3.665, 4.682, 12.723], [2.818, 5.676, 6.263], [5.484, 4.293, 8.747], [1.773, 2.88, 12.733], [4.62, 2.615, 6.49], [8.17, 0.663, 5.82], [8.886, 5.684, 7.286], [5.602, 8.221, 11.391], [1.43, 8.578, 12.579], [4.867, 6.782, 11.6], [1.88, 10.378, 6.735], [4.804, 9.472, 11.995], [10.488, 2.009, 10.939], [1.202, 5.772, 10.081], [4.791, 5.529, 7.952], [2.706, 3.782, 13.705], [7.127, 8.098, 11.972], [1.972, 9.331, 7.968], [1.638, 6.504, 7.014], [8.333, 3.366, 11.101], [0.708, 0.541, 13.136], [4.113, 5.387, 11.308], [9.27, 1.555, 6.685], [6.573, 7.714, 5.943], [0.534, 7.072, 10.718], [0.367, 1.914, 6.408], [4.869, 4.063, 5.757], [7.928, 1.864, 13.248], [4.868, 2.918, 8.091], [9.285, 6.987, 6.403], [3.149, 9.836, 8.96], [6.133, 0.341, 14.67], [9.59, 3.572, 8.73], [6.321, 9.27, 5.47], [7.384, 2.229, 11.783], [9.541, 9.507, 8.312], [2.31, 0.862, 11.075], [3.066, 2.214, 6.17], [2.747, 5.623, 10.479], [0.346, 6.641, 6.012], [5.121, 4.417, 20.487], [8.522, 4.777, 20.526], [1.938, 8.022, 19.654], [3.224, 0.762, 23.098], [2.838, 7.464, 17.023], [8.474, 9.853, 22.619], [5.108, 9.728, 20.57], [6.723, 7.448, 24.633], [10.471, 1.877, 19.094], [3.499, 10.364, 17.208], [0.127, 2.974, 17.44], [8.48, 9.801, 20.387], [10.224, 6.009, 23.109], [3.22, 4.635, 24.583], [8.477, 3.345, 24.206], [7.015, 3.484, 20.191], [4.975, 8.596, 24.203], [6.837, 8.564, 20.709], [1.475, 7.125, 22.817], [4.973, 1.88, 22.812], [4.974, 7.128, 22.815], [3.222, 9.886, 24.566], [8.38, 8.586, 15.772], [6.471, 8.069, 15.668], [1.417, 0.44, 18.808], [5.688, 9.256, 17.094], [10.085, 8.6, 20.448], [10.319, 5.829, 20.968], [10.222, 7.448, 24.632], [3.224, 6.008, 23.109], [6.704, 0.58, 20.922], [1.363, 4.526, 20.489], [7.321, 4.393, 16.759], [10.248, 0.603, 20.946], [6.723, 6.012, 23.106], [1.948, 9.114, 16.551], [10.228, 2.195, 24.626], [0.184, 8.959, 17.545], [8.474, 8.599, 24.204], [3.204, 5.487, 20.872], [8.479, 4.604, 22.626], [1.478, 1.879, 22.807], [1.47, 9.851, 22.619], [1.849, 2.741, 19.779], [6.726, 9.891, 24.575], [8.446, 6.08, 19.039], [4.98, 9.852, 22.62], [10.229, 4.637, 24.584], [1.359, 9.738, 20.473], [3.224, 2.192, 24.633], [6.683, 5.881, 20.975], [1.72, 5.324, 18.618], [4.97, 4.601, 22.627], [4.974, 3.344, 24.208], [8.654, 0.78, 18.843], [6.725, 4.638, 24.577], [3.25, 6.772, 18.852], [6.658, 7.137, 19.224], [1.15, 4.497, 16.751], [4.702, 8.116, 19.454], [8.473, 7.128, 22.815], [10.226, 0.76, 23.1], [6.724, 2.198, 24.629], [1.474, 8.595, 24.204], [6.724, 0.762, 23.101], [3.227, 7.445, 24.635], [10.224, 9.889, 24.574], [8.476, 1.879, 22.813], [3.242, 0.116, 20.902], [4.625, 2.703, 19.67], [1.477, 3.344, 24.205], [1.474, 4.6, 22.624], [8.167, 8.901, 12.346], [3.623, 2.802, 14.66], [8.93, 9.977, 17.023], [2.642, 9.934, 14.641], [5.099, 0.304, 18.788], [5.06, 8.142, 14.413], [6.567, 1.83, 19.182], [10.049, 7.428, 18.773], [0.492, 8.92, 15.009], [10.428, 6.076, 16.676], [5.722, 2.435, 11.821], [6.485, 6.632, 17.139], [5.127, 3.82, 16.138], [7.633, 6.217, 15.196], [9.622, 7.099, 15.13], [5.029, 5.646, 18.958], [6.305, 3.458, 16.741], [3.03, 3.029, 17.002], [9.409, 8.744, 11.809], [3.194, 1.702, 18.647], [8.043, 9.794, 13.355], [7.175, 5.678, 16.355], [6.473, 2.267, 17.323], [8.226, 8.606, 18.62], [3.932, 3.174, 15.95], [1.813, 4.554, 14.848], [4.782, 10.086, 17.61], [5.671, 1.473, 10.802], [9.963, 3.418, 20.261], [4.583, 9.924, 13.849]]}, "structure_after_r2SCAN": {"cell_angstrom": [10.5, 10.5, 30.0], "elements": "O O Si O O O O O O Si Si O Si Si Si O O O Si O O O Si O O O Si Si O O Si O O O Si O Si O O Si O O O O O Si O Si O Si Si O O Si Si Si O O O O O Si O O O O Si Si O O O O Hf Hf O Hf O O Hf O Hf O O Hf Hf O Hf O Hf O O O O O O Hf O O O O O Hf O Hf O O Hf Hf O O Hf O O O O O O O O O Hf O O O O Hf O O Hf Hf Hf O O Hf O Hf Hf O O O O O Hf O B O Sc O O O Sc Sc O O O O O O Sc O B O O Sc O B O O B O B B O Sc", "tags": "100001000111110101000100000111101001000111011101100111001001000100101010111212121111222121222211111122111121212122212122121122121111222222221122111111111111111111111111111111", "positions_angstrom": [[5.219, 4.499, 10.326], [2.27, 1.735, 8.555], [4.449, 5.534, 6.357], [8.019, 7.15, 5.365], [8.524, 3.012, 6.589], [0.172, 4.797, 10.693], [5.318, 6.712, 5.616], [0.569, 9.319, 8.805], [6.514, 10.289, 7.855], [3.077, 0.808, 9.656], [0.364, 7.812, 12.08], [5.761, 8.56, 9.806], [1.238, 1.759, 11.932], [1.38, 9.97, 13.725], [6.81, 8.898, 8.672], [9.119, 0.807, 15.284], [5.598, 1.404, 5.992], [8.323, 9.044, 9.276], [6.651, 0.181, 6.257], [6.735, 7.722, 7.562], [9.37, 0.597, 8.008], [7.013, 1.123, 10.355], [8.494, 4.187, 7.702], [1.124, 5.967, 8.48], [9.398, 8.479, 7.056], [2.342, 7.92, 7.334], [1.857, 1.486, 6.967], [9.782, 3.505, 10.342], [4.589, 1.208, 10.022], [10.601, 6.864, 13.336], [8.151, 0.429, 14.088], [7.057, 4.287, 8.402], [3.922, 4.718, 12.712], [2.818, 5.676, 6.263], [5.484, 4.293, 8.747], [1.954, 3.025, 12.63], [4.62, 2.615, 6.49], [8.17, 0.663, 5.82], [8.886, 5.684, 7.286], [5.574, 8.256, 11.374], [1.449, 8.962, 12.491], [4.762, 6.858, 11.506], [1.88, 10.378, 6.735], [4.873, 9.545, 12.018], [10.573, 2.208, 10.91], [1.291, 5.795, 10.073], [4.791, 5.529, 7.952], [2.927, 3.833, 13.633], [7.075, 8.075, 12.02], [1.972, 9.331, 7.968], [1.638, 6.504, 7.014], [8.322, 3.4, 11.089], [0.69, 0.823, 13.156], [4.182, 5.37, 11.252], [9.27, 1.555, 6.685], [6.573, 7.714, 5.943], [1.036, 7.207, 10.764], [0.367, 1.914, 6.408], [4.869, 4.063, 5.757], [8.25, 1.447, 12.84], [4.868, 2.918, 8.091], [9.285, 6.987, 6.403], [3.149, 9.836, 8.96], [6.618, 0.171, 14.59], [9.59, 3.572, 8.73], [6.321, 9.27, 5.47], [7.48, 2.118, 11.606], [9.541, 9.507, 8.312], [2.29, 0.887, 11.069], [3.066, 2.214, 6.17], [2.788, 5.311, 10.425], [0.346, 6.641, 6.012], [5.632, 4.816, 20.289], [8.977, 5.189, 20.323], [2.444, 8.356, 19.596], [3.712, 1.166, 22.907], [3.242, 7.727, 16.906], [8.962, 10.258, 22.428], [5.59, 10.119, 20.384], [7.21, 7.853, 24.441], [10.934, 2.245, 18.965], [4.036, 10.576, 16.964], [0.503, 3.293, 17.294], [8.955, 10.195, 20.229], [10.711, 6.414, 22.918], [3.708, 5.04, 24.392], [8.965, 3.749, 24.014], [7.513, 3.878, 19.948], [5.463, 9.001, 24.012], [7.293, 8.969, 20.505], [1.963, 7.53, 22.626], [5.46, 2.284, 22.621], [5.462, 7.532, 22.623], [3.71, 10.29, 24.375], [8.788, 8.72, 16.03], [6.828, 8.561, 15.348], [1.893, 0.814, 18.627], [6.295, 9.569, 17.083], [10.58, 9.007, 20.373], [10.792, 6.257, 20.743], [10.71, 7.852, 24.441], [3.712, 6.413, 22.918], [7.182, 0.991, 20.734], [1.833, 4.887, 20.318], [7.538, 4.819, 16.386], [10.736, 1.01, 20.778], [7.211, 6.416, 22.915], [2.418, 9.384, 16.406], [10.716, 2.599, 24.434], [0.764, 9.246, 17.548], [8.962, 9.004, 24.013], [3.697, 5.862, 20.692], [8.967, 5.008, 22.435], [1.966, 2.284, 22.616], [1.957, 10.256, 22.428], [2.316, 3.095, 19.66], [7.214, 10.296, 24.384], [8.878, 6.457, 18.819], [5.467, 10.257, 22.429], [10.716, 5.042, 24.392], [1.842, 10.108, 20.288], [3.712, 2.596, 24.441], [7.168, 6.29, 20.785], [2.188, 5.66, 18.473], [5.457, 5.006, 22.435], [5.461, 3.749, 24.016], [9.135, 1.145, 18.666], [7.212, 5.043, 24.386], [3.73, 7.114, 18.731], [7.134, 7.59, 18.929], [1.534, 4.804, 16.649], [5.147, 8.489, 19.314], [8.96, 7.533, 22.624], [10.714, 1.165, 22.908], [7.212, 2.602, 24.437], [1.962, 9.0, 24.012], [7.212, 1.167, 22.909], [3.714, 7.85, 24.444], [10.711, 10.294, 24.383], [8.963, 2.284, 22.621], [3.72, 0.544, 20.712], [5.123, 3.084, 19.52], [1.964, 3.748, 24.014], [1.962, 5.004, 22.433], [8.275, 8.622, 12.321], [3.802, 2.79, 14.564], [9.507, 10.224, 16.905], [2.799, 10.313, 14.472], [5.534, 0.686, 18.606], [5.016, 8.546, 14.633], [7.047, 2.22, 18.95], [10.553, 7.751, 18.757], [0.738, 9.203, 15.022], [10.817, 6.346, 16.575], [5.833, 2.22, 11.899], [6.825, 7.072, 16.879], [5.431, 3.966, 15.78], [7.839, 6.665, 14.86], [9.929, 7.357, 15.096], [5.512, 6.01, 18.754], [6.626, 3.795, 16.435], [3.438, 3.254, 16.912], [9.411, 8.422, 11.634], [3.674, 2.02, 18.575], [8.382, 9.346, 13.518], [7.392, 6.118, 16.033], [6.909, 2.662, 17.094], [8.785, 8.976, 18.564], [4.234, 3.305, 15.784], [2.126, 4.693, 14.757], [5.303, 10.38, 17.454], [5.695, 1.446, 10.716], [10.439, 3.833, 20.087], [4.75, 10.249, 13.796]]}, "run_times": ["melt and quench of 2 cells with the learned potential PET-MAD, 64 runs (174 atoms): 3,039 to 5,379 s each on 4 vCPUs (AMD EPYC).", "r²SCAN relaxation, 127 runs (174 atoms): 98 to 826 s each on 16 vCPUs (AMD EPYC, Intel Xeon).", "HSE06 single point, 4 runs (174 atoms): 584 to 919 s each on 16 vCPUs (AMD EPYC, Intel Xeon)."]}